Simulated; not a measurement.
{"formula": "Y5Ir4Cu", "space_group": "P4/mmm", "property": "orbital make-up of the electronic states", "method": {"name": "r²SCAN, with Löwdin's projections of the states", "program": "our DFT code", "known_error": "In our tests on 61 crystals, our DFT code and VASP agreed within 0.05 eV on a centre and 1 point on a share nine times in ten, but another choice of orbitals often changes a share by 10 to 60% of itself, and typically moves a centre by 0.1 eV, or by 0.3 for an early metal's d and 0.7 for a metal's p."}, "notes": ["Our DFT code projects the states on free atoms' orbitals, made orthogonal by Löwdin's method, and our own script averages over energy, so counts and shares are approximate.", "A shell's centre is the mean energy of the middle 80% of its filled states, over all its element's atoms, and its marks are the means around their 10% and 90% points. Its count includes its share of the bonds, so a formally empty shell has one too.", "Energies are from the Fermi level, and states are counted down to −12 eV, or −17 for Y 4d. A shell may have gaps between its marks, so its centre is a mean and needn't be a level. Weight in a distant band can pull a mark far out, and the centre too.", "Densities of states are of both spins, and are converged to about 5%, except beside narrow peaks and in dips. Those at the Fermi level are averaged over about 0.1 eV, so beside a steep edge they take in its tail.", "The rest of the states lies in shells that aren't named, such as most elements' outer s, or in no orbital, as between the atoms. Most metals' empty p shells aren't projected on, so their neighbours' counts and shares take in part of that weight.", "The d shell of Y is wide enough to take in part of the neighbours' states, so its weight in the filled states and at the Fermi level can be too high.", "These states are calculated without spin–orbit coupling, which would split Ir 5d."], "caution": "The crystal's structure or ground state is in some doubt; see the notes after the results.", "structure": {"cell": {"a": 3.399, "c": 17.459}, "sites": [["Y", "1a", 0, 0, 0], ["Y", "2g", 0, 0, 0.1978], ["Y", "2g", 0, 0, 0.3949], ["Ir", "2h", 0.5, 0.5, 0.0993], ["Ir", "2h", 0.5, 0.5, 0.2989], ["Cu", "1d", 0.5, 0.5, 0.5]], "relaxed_in": "r²SCAN", "starting_structure": "a calculated one from the Alexandria database"}, "values": {"filled_shells": {"Y 4d": {"electrons_per_atom": 2.1, "centre_eV": -2.7, "lower_mark_eV": -4.4, "upper_mark_eV": -0.7}, "Ir 5d": {"electrons_per_atom": 8.1, "centre_eV": -2.55, "lower_mark_eV": -3.7, "upper_mark_eV": -1.4}, "Cu 3d": {"electrons_per_atom": 9.7, "centre_eV": -3.01, "lower_mark_eV": -3.4, "upper_mark_eV": -2.4}}, "states_at_the_fermi_level_per_eV_per_atom": 0.34, "mean_states_per_eV_per_atom_in_ranges_from_the_fermi_level": {"−1.5 to 0 eV": 0.47, "−0.3 to 0 eV": 0.46, "0 to 0.3 eV": 0.33, "0 to 1.5 eV": 0.56}, "shares_at_the_fermi_level_percent": {"Y 4d": 45, "Ir 5d": 26, "Cu 3d": 3, "the rest": 26}, "states_at_the_fermi_level_per_eV_per_atom_of_its_element": {"Y 4d": 0.3, "Ir 5d": 0.22, "Cu 3d": 0.1}}, "ground_state": {"method": "r²SCAN", "program": "our DFT code", "energy_above_hull_meV_per_atom": 30, "magnetic_order": "antiferromagnetic", "kind_of_order_is_decided_in_this_method": false}, "notes_on_the_results": {"notes": ["Within 1.5 eV of the Fermi level the density of states, per eV and atom and averaged over about 0.1 eV, is highest (0.87) at the lower end of that range. Within 1.5 eV of the Fermi level it is lowest (0.29) at +0.10 eV.", "The remaining notes are on the crystal's structure and ground state.", "The magnetic order is undecided, since the lowest states are too close to rank with confidence. DFT often gives a metal weak moments that the real one lacks, so this one's may not be real."]}, "run_times": {"this_property": ["Our DFT code, r²SCAN single point with density of states, 3 runs (10 atoms, 1,444-point k-mesh for the density of states, spin-polarised): from 54 s to 2.3 min (both of those: 363 k-points) on 16 vCPUs, summing to 4.5 min."]}}